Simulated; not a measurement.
{"formula": "K3AgU3S8", "space_group": "R-3m", "property": "effective masses", "method": {"name": "r²SCAN+rVV10 without spin–orbit coupling or phonons, as the bare bands' conductivity masses, averaged over each edge's carriers at 300 K", "program": "The DFT code and BoltzTraP2 26.3.1"}, "notes": ["A carrier's mass is the harmonic mean over directions.", "The distance to the next band is the least at one k-point, among the states within 0.1 eV of the edge.", "A density-of-states mass is that of one band with both spins which would hold as many carriers.", "Spin–orbit coupling splits a degenerate valence top, and can make the holes' density-of-states mass lighter.", "The moments are held in their order, which a real crystal may have lost at 300 K. Another order, even of nearly the same energy, can halve or double a heavy mass.", "Values are capped at 50 mₑ. A heavier mass is only rough, and the interpolation's noise can make it far too light.", "In reality an actinide's 5f bands are much changed by spin–orbit coupling and by correlation, which are left out, so the figures for any edge that is made of them are only a rough guide.", "Coordinates of k are in the reciprocal axes of the conventional cell.", "The remaining notes are on the crystal's structure and ground state.", "A partly filled 5f shell has several states in r²SCAN, and a calculation can end in one that is up to 0.1 eV per atom above the lowest, with another gap and another ranking of the magnetic orders.", "The ground state's moments on uranium are the spins alone, without the orbital moments that spin–orbit coupling brings. The real moments on uranium, and their order, may be quite different, or they may vanish.", "r²SCAN puts the filled 5f levels of uranium too high and the empty ones too low, so the real gap may be much wider than r²SCAN's.", "r²SCAN+rVV10 can choose the wrong magnetic order, or give one to a crystal that really has none."], "caution": "Some of these results are doubtful; see the notes after them.", "structure": {"cell": {"a": 8.015, "c": 21.788}, "sites": [["K", "9d", 0.5, 0, 0.5], ["Ag", "3a", 0, 0, 0], ["U", "9e", 0.5, 0, 0], ["S", "6c", 0, 0, 0.264], ["S", "18h", 0.1579, 0.8421, 0.5994]], "relaxed_in": "r²SCAN+rVV10", "starting_structure": "a calculated one from the Alexandria database"}, "values": {"electron_mass_mₑ": 4.8, "electron_masses_by_direction_mₑ": {"in the ab plane": 3.2, "along c": "over 50"}, "electron_density_of_states_mass_mₑ": 7.0, "effective_density_of_conduction_states_at_300_K_per_cm3": 4.6e+20, "conduction_bottom_at": "near k = (0.32, 0.32, 0)", "distance_to_the_next_conduction_band_of_its_spin_eV": 0.0, "distance_to_the_conduction_bottom_of_the_other_spin_eV": 0.87, "hole_mass_mₑ": 5.2, "hole_masses_by_direction_mₑ": {"in the ab plane": 3.5, "along c": "over 50"}, "hole_density_of_states_mass_mₑ": 6.8, "effective_density_of_valence_states_at_300_K_per_cm3": 4.4e+20, "valence_top_at": "Γ", "distance_to_the_next_valence_band_of_its_spin_eV": 0.0, "distance_to_the_valence_top_of_the_other_spin_eV": 0.58}, "ground_state": {"method": "r²SCAN+rVV10", "program": "dft", "energy_above_hull_meV_per_atom": 51, "magnetic_order": "ferromagnetic", "kind_of_order_is_decided_in_this_method": false}, "notes_on_the_results": {"notes": ["Electrons, whose edge lies at a point near k = (0.32, 0.32, 0): 3.23 mₑ in the ab plane and 280 along c, with a harmonic mean of 4.81. Their density-of-states mass, that of one band with both spins which would hold as many carriers as all their valleys do, is 6.95 mₑ. At the edge's own wavevector, the next band of its spin lies 0.17 eV higher. Among the states within 0.1 eV of the edge, that vertical distance falls to zero. The other spin's edge lies about 0.87 eV higher.", "Holes, whose edge lies at Γ: 3.52 mₑ in the ab plane and 190 along c, with a harmonic mean of 5.23. Their density-of-states mass, that of one band with both spins which would hold as many carriers as all their valleys do, is 6.76 mₑ. Two bands of one spin meet at the edge, to within 5 meV. The other spin's edge lies about 0.58 eV lower.", "HSE06 puts the conduction bottom near k = (0.2, 0.2, 0), so the electrons' masses may differ from these.", "HSE06 puts the valence top at zone-boundary point k = (0, 0.5, 1), so the holes' masses may differ from these.", "The gap of these bands, 0.55 eV, is well under HSE06's, 2.10, so their edges may be other states than the real ones, or have other shapes.", "The remaining notes are on the crystal's structure and ground state.", "The magnetic order is undecided, since the lowest states are too close to rank with confidence."], "on_the_method": {"known_error": "We have no test on magnets or on bands as narrow as its electrons' and holes', whose masses depend strongly on the functional, and whose real carriers often hop as small polarons."}}, "run_times": {"this_property": ["r²SCAN+rVV10 single point with band energies, 6 runs (15 atoms, 100 k-points, spin-polarised): from 16 s (bands at 1 k-point) to 1.7 min (bands at 320 k-points) on 16 vCPUs (Intel Xeon), summing to 5.9 min.", "BoltzTraP2, band interpolation and Boltzmann transport (15 atoms, 11 bands, 383 irreducible k-points): 5 s on 4 vCPUs (AMD EPYC).", "Together these used 94 vCPU-minutes."]}}